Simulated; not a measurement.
{"formula": "Ti2Pd2Ag2InAl", "space_group": "P-4m2", "property": "orbital make-up of the electronic states", "method": {"name": "r²SCAN, with Löwdin's projections of the states", "program": "our DFT code", "known_error": "In our tests on 61 crystals, our DFT code and VASP agreed within 0.05 eV on a centre and 1 point on a share nine times in ten, but another choice of orbitals often changes a share by 10 to 60% of itself, and typically moves a centre by 0.1 eV, or by 0.3 for an early metal's d and 0.7 for a metal's p."}, "notes": ["Our DFT code projects the states on free atoms' orbitals, made orthogonal by Löwdin's method, and our own script averages over energy, so counts and shares are approximate.", "A shell's centre is the mean energy of the middle 80% of its filled states, over all its element's atoms, and its marks are the means around their 10% and 90% points. Its count includes its share of the bonds, so a formally empty shell has one too.", "Energies are from the Fermi level, and states are counted down to −12 eV, or −17 for Ti 3d, In 5s, In 5p and Al 3p. A shell may have gaps between its marks, so its centre is a mean and needn't be a level. Weight in a distant band can pull a mark far out, and the centre too.", "Densities of states are of both spins, and are converged to about 5%, except beside narrow peaks and in dips. Those at the Fermi level are averaged over about 0.1 eV, so beside a steep edge they take in its tail.", "The rest of the states lies in shells that aren't named, such as most elements' outer s, or in no orbital, as between the atoms. Most metals' empty p shells aren't projected on, so their neighbours' counts and shares take in part of that weight.", "These states are calculated without spin–orbit coupling, which would split In 5p."], "caution": "The crystal's structure or ground state is in some doubt; see the notes after the results.", "structure": {"cell": {"a": 4.417, "c": 6.718}, "sites": [["Ti", "1a", 0, 0, 0], ["Ti", "1c", 0.5, 0.5, 0.5], ["Pd", "2g", 0, 0.5, 0.2743], ["Ag", "2g", 0, 0.5, 0.7375], ["In", "1b", 0.5, 0.5, 0], ["Al", "1d", 0, 0, 0.5]], "relaxed_in": "r²SCAN", "starting_structure": "a calculated one from the Open Quantum Materials Database"}, "values": {"filled_shells": {"Ti 3d": {"electrons_per_atom": 2.8, "centre_eV": -1.8, "lower_mark_eV": -5.4, "upper_mark_eV": -0.2}, "Pd 4d": {"electrons_per_atom": 9.3, "centre_eV": -3.61, "lower_mark_eV": -5.1, "upper_mark_eV": -2.3}, "Ag 4d": {"electrons_per_atom": 9.7, "centre_eV": -5.71, "lower_mark_eV": -6.4, "upper_mark_eV": -4.1}, "In 5s": {"electrons_per_atom": 1.2, "centre_eV": -6.46, "lower_mark_eV": -8.3, "upper_mark_eV": -2.2}, "In 5p": {"electrons_per_atom": 2.7, "centre_eV": -3.01, "lower_mark_eV": -6.2, "upper_mark_eV": -0.6}, "Al 3p": {"electrons_per_atom": 2.7, "centre_eV": -3.23, "lower_mark_eV": -6.3, "upper_mark_eV": -0.6}}, "states_at_the_fermi_level_per_eV_per_atom": 0.46, "mean_states_per_eV_per_atom_in_ranges_from_the_fermi_level": {"−1.5 to 0 eV": 0.61, "−0.3 to 0 eV": 0.61, "0 to 0.3 eV": 0.39, "0 to 1.5 eV": 0.94}, "shares_at_the_fermi_level_percent": {"Ti 3d": 65, "Pd 4d": 10, "Al 3p": 8, "Ag 4d": 5, "In 5p": 5, "the rest": 8}, "states_at_the_fermi_level_per_eV_per_atom_of_its_element": {"Ti 3d": 1.21, "Pd 4d": 0.18, "Ag 4d": 0.085, "In 5s": 0.013, "In 5p": 0.17, "Al 3p": 0.29}}, "ground_state": {"method": "r²SCAN", "program": "our DFT code", "energy_above_hull_meV_per_atom": 65, "magnetic_order": "antiferromagnetic", "kind_of_order_is_decided_in_this_method": false}, "notes_on_the_results": {"notes": ["Within 1.5 eV of the Fermi level the density of states, per eV and atom and averaged over about 0.1 eV, is highest (1.88) at +1.00 eV. It stays above half of that from +0.68 to +1.38 eV. Within 1.5 eV of the Fermi level it is lowest (0.36) at +0.30 eV.", "The remaining notes are on the crystal's structure and ground state.", "The magnetic order is undecided, since the lowest states are too close to rank with confidence. DFT often gives a metal weak moments that the real one lacks, so this one's may not be real."]}, "run_times": {"this_property": ["Our DFT code, r²SCAN single point with density of states (16 atoms, 192 k-points, 1,200-point k-mesh for the density of states, spin-polarised): 2.8 min on 16 vCPUs (AMD EPYC)."]}}